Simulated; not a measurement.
{"material": "I4/mmm In(101) on R-3m MoB₂(10-14)", "family": "joints between two conductors", "design": {"substrate": "MoB2", "film": "In", "fit": 1}, "method": "One abrupt interface between two stoichiometric slabs in vacuum, at 0 K, with the film strained to the substrate. Indices are on the axes of each space group's standard setting. Each crystal was relaxed beforehand in r²SCAN+rVV10 in VASP. The learned potential PET-MAD ranked its faces and endings, and with D3 chose the arrangement, and but for magnetic metals and some other magnets set the film's thinning and inner displacements and each slab's far face, which DFT holds as they are. r²SCAN+rVV10 in our DFT code (PAW, 480 eV, dipole correction) relaxed up to 6 Å on each side of the interface, and the same atoms of each slab alone, for up to three pairs of endings. The values are those of the pair with the highest work of separation less the cost of its two cuts, which is the potential's less what the bare slabs gain in DFT.", "check_against_measurements": {"summary": "The works were compared with published values for 30 pairs. The 6 pairs of solid elements, whose values rest on estimated surface energies, were 0.27 J/m² off (root mean square), but the 24 of a metal on a carbide, nitride or boride, mostly measured as liquid drops and then raised by 28% (the median by which the solid metals' calculated surface energies exceed their liquids' measured surface tensions), were 1.3 J/m² too high on average, and their differences hardly beat predicting none (1.15 against 1.26 J/m²). The work functions of 41 faces, nearly all of elements, were 0.31 eV off, and 0.11 eV too low on average. Works between other compounds, and the distance, are unchecked. About a fifth of the library was added after this comparison: most of its magnets, ordered alloys and semimetals, every crystal of over 24 atoms, and those with Pr, Nd or a noble gas.", "properties": {"work of separation": {"bar": "missed, with an error in a change of 1.18 J/m², against a bar of 0.45 and 1.44 for predicting no change", "least_change_taken_as_resolved": "1.45 J/m²"}, "contact potential": {"bar": "missed, with an error in a change of 0.41 eV, against a bar of 0.30 and 0.82 for predicting no change", "least_change_taken_as_resolved": "0.45 eV"}}}, "warnings": ["Nothing tests how far the two crystals would react in time, or whether this interface could be grown. Other faces, endings or oxygen contents can give very different values."], "caution": "Some of these results are doubtful; see the notes after them.", "substrate": {"formula": "MoB2", "space_group": "R-3m", "face": "(10-14)", "cells_in_the_ending": 1, "outer_planes_before_relaxing": "MoB₂, MoB₂ at 1.0 Å, MoB₂ at 2.4 Å", "on_the_relaxed_bare_face": "each element's outermost atom lies at a depth of 0.0 Å for B and 0.1 Å for Mo", "bare_work_function_eV": 4.84}, "film": {"formula": "In", "space_group": "I4/mmm", "face": "(101)", "cells_in_the_ending": 1, "outer_planes_before_relaxing": "In, In at 2.7 Å", "note": "The lattice lengths are the unstrained crystal's, and the bare levels the strained film's.", "bare_work_function_eV": 4.08}, "fit": "9 cells of In(101) on 4 of MoB₂(10-14), with [10-1] along [1-210], in 93.7 Å² and 165 atoms; the film is strained by +4.7% and +4.4% in the plane and −7.8% along its normal", "values": {"work_of_separation_J_per_m2": 1.85, "shortest_distance_across_A": 2.38, "contact_potential_eV": -0.75}, "standard_errors": {}, "definitions": {"work_of_separation_J_per_m2": "The energy to part the interface into two relaxed slabs, with the film still strained.", "shortest_distance_across_A": "The shortest distance between an atom of the substrate and one of the film.", "contact_potential_eV": "The film's work function less the substrate's, on the bare faces that join."}, "search": ["the learned potential PET-MAD, with D3's dispersion, relaxed 32 placings, and has a work of separation of 1.88 J/m² for this one", "MoB₂ ends, before relaxing and in one cell of its face, in MoB₂, MoB₂ at 1.0 Å, MoB₂ at 2.4 Å"], "other_endings": [], "bonding": "shortest distance across 2.38 Å (In–B, the film's atom first); contacts within 1.17 times their covalent radii and 0.7 Å of both atoms' shortest: In–B 6.4 per nm² at 2.38–2.62 Å, In–Mo 11.7 per nm² at 2.86–3.08 Å", "structure": {"cell_A": [[-6.019, 0.0, 0.0], [-3.009, -15.574, 0.0], [0.0, 0.0, 35.84]], "symbols": "B Mo B B Mo B B Mo B B Mo B B Mo B B Mo B B Mo B B Mo B B Mo B B Mo B B Mo B B Mo B B Mo B B Mo B B Mo B B Mo B B Mo B B Mo B B Mo B B Mo B B Mo B B Mo B B Mo B B Mo B B Mo B B Mo B B Mo B B Mo B B Mo B B Mo B B Mo B B Mo B B Mo B B Mo B B Mo B B Mo B B Mo B B Mo B B Mo B B Mo B In In In In In In In In In In In In In In In In In In In In In In In In In In In In In In In In In In In In In In In In In In In In In", "substrate_atoms": 120, "positions_from_the_learned_potential_A": [[-6.02, -1.07, 6.96], [-4.51, -7.15, 6.88], [-6.02, -5.44, 6.79], [-4.51, -4.94, 7.36], [-3.01, -3.25, 7.74], [-4.52, -1.5, 7.61], [-4.52, -0.08, 9.02], [-6.02, -6.08, 9.07], [-4.52, -4.28, 9.11], [-3.01, -3.92, 9.91], [-4.51, -2.09, 10.01], [-3.01, -0.29, 10.07], [-6.02, -6.72, 11.33], [-4.51, -4.91, 11.4], [-6.02, -3.08, 11.46], [-4.51, -2.73, 12.25], [-3.01, -0.91, 12.32], [-4.52, -6.89, 12.38], [-4.52, -5.53, 13.65], [-6.02, -3.72, 13.71], [-4.51, -1.9, 13.8], [-3.01, -1.55, 14.6], [-4.51, -7.52, 14.64], [-3.01, -5.73, 14.69], [-6.01, -4.36, 16.02], [-4.51, -2.6, 15.99], [-6.02, -0.84, 16.27], [-4.51, -0.45, 16.91], [-3.0, -6.43, 16.84], [-4.52, -4.66, 16.88], [-3.01, -1.07, 6.96], [-1.51, -7.15, 6.88], [-3.01, -5.44, 6.79], [-1.5, -4.94, 7.36], [-6.02, -3.25, 7.74], [-1.51, -1.5, 7.61], [-1.51, -0.08, 9.02], [-3.01, -6.08, 9.07], [-1.51, -4.28, 9.11], [-6.02, -3.92, 9.91], [-1.5, -2.09, 10.01], [-6.02, -0.29, 10.07], [-3.01, -6.72, 11.33], [-1.5, -4.91, 11.4], [-3.01, -3.08, 11.46], [-1.5, -2.73, 12.25], [-6.02, -0.91, 12.32], [-1.51, -6.89, 12.39], [-1.51, -5.53, 13.64], [-3.01, -3.72, 13.71], [-1.5, -1.9, 13.79], [-6.02, -1.55, 14.6], [-1.5, -7.51, 14.64], [-6.02, -5.73, 14.69], [-3.02, -4.36, 16.02], [-1.5, -2.58, 16.0], [-3.0, -0.84, 16.26], [-1.5, -0.41, 16.93], [-6.03, -6.43, 16.84], [-1.5, -4.65, 16.84], [-6.02, -8.86, 6.96], [-4.51, -14.94, 6.88], [-6.02, -13.23, 6.79], [-4.51, -12.72, 7.36], [-3.01, -11.04, 7.74], [-4.52, -9.29, 7.61], [-4.52, -7.87, 9.02], [-6.02, -13.87, 9.07], [-4.52, -12.07, 9.11], [-3.01, -11.71, 9.91], [-4.51, -9.88, 10.01], [-3.01, -8.08, 10.07], [-6.02, -14.5, 11.33], [-4.51, -12.69, 11.4], [-6.02, -10.87, 11.46], [-4.51, -10.52, 12.25], [-3.01, -8.69, 12.32], [-4.51, -14.68, 12.39], [-4.52, -13.32, 13.65], [-6.02, -11.51, 13.71], [-4.51, -9.68, 13.79], [-3.01, -9.33, 14.6], [-4.51, -15.31, 14.65], [-3.02, -13.52, 14.71], [-6.02, -12.15, 16.02], [-4.51, -10.37, 16.0], [-6.02, -8.62, 16.26], [-4.51, -8.2, 16.92], [-2.99, -14.22, 16.88], [-4.51, -12.45, 16.86], [-3.01, -8.86, 6.96], [-7.52, -14.94, 6.88], [-3.01, -13.23, 6.79], [-7.52, -12.72, 7.36], [-6.02, -11.04, 7.74], [-7.53, -9.29, 7.61], [-7.53, -7.87, 9.02], [-3.01, -13.87, 9.07], [-7.52, -12.07, 9.11], [-6.02, -11.71, 9.91], [-7.52, -9.88, 10.01], [-6.02, -8.08, 10.07], [-3.01, -14.5, 11.33], [-7.52, -12.69, 11.4], [-3.01, -10.87, 11.46], [-7.52, -10.52, 12.25], [-6.02, -8.69, 12.32], [-7.52, -14.68, 12.39], [-7.53, -13.32, 13.65], [-3.01, -11.51, 13.72], [-7.52, -9.68, 13.8], [-6.02, -9.33, 14.6], [-7.52, -15.31, 14.65], [-6.02, -13.52, 14.7], [-3.01, -12.15, 16.02], [-7.52, -10.36, 15.99], [-3.01, -8.63, 16.26], [-7.52, -8.21, 16.95], [-6.04, -14.22, 16.87], [-7.52, -12.43, 16.83], [-5.47, -12.47, 29.05], [-4.45, -10.75, 26.46], [-6.44, -10.74, 24.0], [-5.49, -12.32, 21.55], [-4.52, -14.09, 19.3], [-2.46, -10.74, 29.05], [-7.46, -9.02, 26.46], [-3.43, -9.01, 24.0], [-2.61, -10.81, 21.48], [-7.47, -12.7, 19.14], [-5.47, -9.01, 29.05], [-4.45, -7.29, 26.46], [-6.44, -7.28, 24.0], [-5.53, -9.0, 21.4], [-4.51, -10.58, 18.87], [-2.46, -7.28, 29.05], [-1.44, -5.56, 26.46], [-3.43, -5.55, 24.0], [-2.41, -7.48, 21.53], [-7.49, -9.61, 18.96], [-5.47, -5.55, 29.05], [-4.45, -3.82, 26.46], [-6.44, -3.82, 24.0], [-5.47, -5.41, 21.57], [-4.51, -7.06, 19.24], [-2.46, -3.82, 29.05], [-1.44, -2.09, 26.46], [-3.43, -2.09, 24.0], [-2.54, -3.88, 21.44], [-1.51, -5.73, 19.22], [-5.47, -2.09, 29.05], [-4.45, -0.36, 26.46], [-0.42, -0.36, 24.0], [-5.56, -2.1, 21.45], [-4.51, -3.38, 18.93], [-2.46, -0.36, 29.05], [-4.45, -14.21, 26.46], [-6.44, -14.2, 24.0], [-2.34, -0.55, 21.5], [-1.51, -2.38, 18.87], [-8.48, -14.2, 29.05], [-7.46, -12.48, 26.46], [-3.43, -12.47, 24.0], [-8.46, -14.21, 21.65], [-4.38, -0.19, 19.24]], "relaxed_positions_A": [[-6.02, -1.07, 6.96], [-4.51, -7.15, 6.88], [-6.02, -5.44, 6.79], [-4.51, -4.94, 7.36], [-3.01, -3.25, 7.74], [-4.52, -1.5, 7.61], [-4.52, -0.08, 9.02], [-6.02, -6.08, 9.07], [-4.52, -4.28, 9.11], [-3.01, -3.92, 9.91], [-4.51, -2.09, 10.01], [-3.01, -0.29, 10.07], [-6.02, -6.72, 11.33], [-4.51, -4.91, 11.4], [-6.02, -3.08, 11.46], [-4.51, -2.72, 12.25], [-3.01, -0.9, 12.33], [-4.51, -6.88, 12.39], [-4.51, -5.54, 13.65], [-6.02, -3.73, 13.72], [-4.51, -1.9, 13.79], [-3.01, -1.54, 14.6], [-4.51, -7.53, 14.65], [-3.01, -5.73, 14.7], [-6.02, -4.36, 16.02], [-4.52, -2.57, 15.99], [-6.02, -0.82, 16.28], [-4.52, -0.42, 16.93], [-3.0, -6.41, 16.87], [-4.51, -4.66, 16.86], [-3.01, -1.07, 6.96], [-1.51, -7.15, 6.88], [-3.01, -5.44, 6.79], [-1.5, -4.94, 7.36], [-6.02, -3.25, 7.74], [-1.51, -1.5, 7.61], [-1.51, -0.08, 9.02], [-3.01, -6.08, 9.07], [-1.51, -4.28, 9.11], [-6.02, -3.92, 9.91], [-1.5, -2.09, 10.01], [-6.02, -0.29, 10.07], [-3.01, -6.72, 11.33], [-1.5, -4.91, 11.4], [-3.01, -3.08, 11.46], [-1.5, -2.72, 12.25], [-6.02, -0.9, 12.33], [-1.51, -6.88, 12.4], [-1.5, -5.54, 13.65], [-3.01, -3.73, 13.72], [-1.5, -1.9, 13.8], [-6.02, -1.54, 14.61], [-1.5, -7.53, 14.65], [-6.02, -5.73, 14.7], [-3.01, -4.36, 16.03], [-1.5, -2.55, 16.01], [-3.01, -0.82, 16.26], [-1.51, -0.38, 16.95], [-6.03, -6.41, 16.87], [-1.51, -4.68, 16.83], [-6.02, -8.86, 6.96], [-4.51, -14.94, 6.88], [-6.02, -13.23, 6.79], [-4.51, -12.72, 7.36], [-3.01, -11.04, 7.74], [-4.52, -9.29, 7.61], [-4.52, -7.87, 9.02], [-6.02, -13.87, 9.07], [-4.52, -12.07, 9.11], [-3.01, -11.71, 9.91], [-4.51, -9.88, 10.01], [-3.01, -8.08, 10.07], [-6.02, -14.5, 11.33], [-4.51, -12.69, 11.4], [-6.02, -10.87, 11.46], [-4.51, -10.51, 12.25], [-3.01, -8.69, 12.33], [-4.51, -14.67, 12.39], [-4.51, -13.33, 13.66], [-6.01, -11.52, 13.72], [-4.51, -9.69, 13.79], [-3.01, -9.33, 14.6], [-4.51, -15.32, 14.66], [-3.02, -13.52, 14.71], [-6.02, -12.14, 16.03], [-4.52, -10.35, 16.0], [-6.02, -8.6, 16.26], [-4.51, -8.17, 16.93], [-3.0, -14.19, 16.9], [-4.52, -12.46, 16.85], [-3.01, -8.86, 6.96], [-7.52, -14.94, 6.88], [-3.01, -13.23, 6.79], [-7.52, -12.72, 7.36], [-6.02, -11.04, 7.74], [-7.53, -9.29, 7.61], [-7.53, -7.87, 9.02], [-3.01, -13.87, 9.07], [-7.52, -12.07, 9.11], [-6.02, -11.71, 9.91], [-7.52, -9.88, 10.01], [-6.02, -8.08, 10.07], [-3.01, -14.5, 11.33], [-7.52, -12.69, 11.4], [-3.01, -10.87, 11.46], [-7.52, -10.51, 12.25], [-6.02, -8.69, 12.33], [-7.52, -14.67, 12.4], [-7.53, -13.33, 13.66], [-3.01, -11.52, 13.73], [-7.52, -9.69, 13.8], [-6.02, -9.33, 14.6], [-7.52, -15.32, 14.66], [-6.02, -13.51, 14.71], [-3.02, -12.14, 16.03], [-7.53, -10.34, 15.99], [-3.01, -8.6, 16.26], [-7.52, -8.18, 16.97], [-6.04, -14.2, 16.89], [-7.53, -12.46, 16.81], [-5.36, -12.45, 29.03], [-4.34, -10.73, 26.44], [-6.33, -10.72, 23.98], [-5.39, -12.29, 21.56], [-4.48, -14.08, 19.34], [-2.35, -10.72, 29.03], [-7.35, -9.0, 26.44], [-3.32, -8.99, 23.98], [-2.61, -10.77, 21.5], [-7.43, -12.69, 19.19], [-5.36, -8.99, 29.03], [-4.34, -7.27, 26.44], [-6.33, -7.26, 23.98], [-5.55, -8.98, 21.42], [-4.51, -10.54, 18.88], [-2.35, -7.26, 29.03], [-1.33, -5.54, 26.44], [-3.32, -5.53, 23.98], [-2.35, -7.43, 21.55], [-7.51, -9.64, 18.95], [-5.36, -5.53, 29.03], [-4.34, -3.81, 26.44], [-6.33, -3.8, 23.98], [-5.41, -5.42, 21.58], [-4.47, -7.1, 19.28], [-2.35, -3.8, 29.03], [-1.33, -2.08, 26.44], [-3.32, -2.07, 23.98], [-2.6, -3.83, 21.46], [-1.47, -5.66, 19.26], [-5.36, -2.07, 29.03], [-4.34, -0.35, 26.44], [-0.31, -0.34, 23.98], [-5.59, -2.1, 21.47], [-4.56, -3.32, 18.91], [-2.35, -0.34, 29.03], [-4.34, -14.19, 26.44], [-6.33, -14.18, 23.98], [-2.24, -0.49, 21.54], [-1.55, -2.41, 18.89], [-8.37, -14.18, 29.03], [-7.35, -12.46, 26.44], [-3.32, -12.45, 23.98], [-8.34, -14.22, 21.66], [-4.25, -0.23, 19.29]], "largest_force_eV_per_A": 0.038}, "notes_on_the_results": {"warnings": ["The calculated cell of In differs in shape from its measured one by over 5%, so the fit and the strains may not be the real crystal's."]}, "run_times": ["structure search with the learned potential PET-MAD and D3 (165 atoms): 201 s on 16 vCPUs (AMD EPYC).", "r²SCAN+rVV10 relaxation of a slab in our DFT code, 3 runs (45 to 165 atoms): 45 to 450 s each on 16 vCPUs (AMD EPYC).", "r²SCAN+rVV10 single point of a slab in our DFT code, 3 runs (45 to 165 atoms): 16 to 193 s each on 16 vCPUs (AMD EPYC)."]}